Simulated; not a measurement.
{"formula": "SmRu2B2", "space_group": "Fddd", "property": "surface energy and work function", "of": {"face": "(0 1 0)", "termination": "B, with SmRu2 at 0.58 Å beneath it as cut"}, "method": {"name": "r²SCAN on a slab", "program": "our DFT code", "known_error": "In our r²SCAN tests, work functions were 0.2 eV too low on average and up to 0.7 (37 faces of 16 crystals), and five elements' mean surface energies within 21% of measurement; compounds' are untested."}, "notes": ["The surface stress is rough: in our test on one face of a metal, it went from 0.8 to 1.9 N/m with the mesh and the thickness.", "The slab is bare and stoichiometric. A learned potential (PET-OMat) chose its cut and starting positions, from which r²SCAN relaxed it. A reconstruction may have been missed, and no other thickness was tried.", "The remaining notes are on the crystal's structure and ground state.", "Sm is calculated as trivalent, with its 4f electrons held in the core, so their moment and levels are left out. Its PAW file is pslibrary's, regenerated with an added f projector that was set by agreement with VASP."], "structure": {"origin_choice": 2, "cell": {"a": 6.549, "b": 9.025, "c": 9.856}, "sites": [["Sm", "8a", 0.125, 0.125, 0.125], ["Ru", "16g", 0.125, 0.125, 0.4876], ["B", "16f", 0.125, 0.4399, 0.125]], "relaxed_in": "r²SCAN", "starting_structure": "a calculated one from the Materials Project", "slab": {"atoms": 30, "thickness_A": 13.5, "surface_cell": {"a": 5.92, "b": 5.92, "gamma": 112.8}}}, "values": {"surface_energy_J_per_m2": 2.11, "work_function_eV": 4.04, "tensile_surface_stress_averaged_over_directions_N_per_m": 2.9, "outer_atoms_move_out_from_slab_middle_A": {"B": -0.27}}, "ground_state": {"method": "r²SCAN", "program": "our DFT code", "energy_above_hull_meV_per_atom": 0, "magnetic_order_without_4f_moments": "none"}, "notes_on_the_results": {"notes": ["The cut breaks 12.4 Ru–B (2.15 Å), 12.4 Sm–Ru (3.00 Å), 6.2 Ru–Ru (2.80 Å), 6.2 Sm–B (2.84 Å) and 6.2 Sm–Sm (3.72 Å) bonds per nm², for the two new faces together."]}, "run_times": {"this_property": ["The learned potential PET-OMat, first guess at the structure, which DFT may not use (10 atoms): 9 s on 4 vCPUs (AMD EPYC).", "The learned potential PET-OMat, screening and relaxations of candidate slabs, 3 runs (at most 112 atoms): from 57 s (1 face) to 4.0 min (12 faces) on 16 vCPUs (AMD EPYC), summing to 6.0 min.", "Our DFT code, r²SCAN relaxation in a fixed cell, 3 runs (30 atoms, 49 k-points, cell with vacuum): from 31 s (5 steps) to 46 s (6 steps) on 16 vCPUs (AMD EPYC), summing to 1.9 min.", "Our DFT code, r²SCAN single point, 6 runs: from 15 s (10 atoms, 1,400 k-points) to 53 s (30 atoms, 100 k-points, cell with vacuum) on 16 vCPUs (AMD EPYC), summing to 3.4 min.", "Together these used 3.0 vCPU-hours.", "These runs were for 3 cuts of its faces together."]}}